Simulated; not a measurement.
{"formula": "CsErSiS4", "space_group": "P2_12_12_1", "property": "electric field gradients and quadrupole couplings", "method": {"name": "r²SCAN+rVV10", "program": "our DFT code", "known_error": "In our tests on 74 crystals, 83 quadrupole couplings of various elements lay typically 10% from the measured ones, and within 25% four times in five, though small ones can be far off."}, "notes": ["The gradients are for atoms at rest. Vzz is the tensor's principal value of largest size. A coupling is the size of eQVzz/h, for the isotope's tabulated quadrupole moment Q (Stone, IAEA, INDC(NDS)-0833, 2021). A site's number counts its element's sites in the structure's order.", "Any hyperfine field from the 4f moments of Er is left out.", "The remaining notes are on the crystal's structure and ground state.", "Er is calculated as trivalent, with its 4f electrons held in the core, so their moment and levels are left out. Its PAW file is pslibrary's, regenerated with an added f projector that was set by agreement with VASP.", "The gap in r²SCAN+rVV10 is usually too narrow, but the 4f levels that are left out, above all Pr's and Tb's, can really lie inside a wide gap, and make the real one narrower still."], "caution": "Some of these results are doubtful; see the notes after them.", "structure": {"cell": {"a": 6.267, "b": 6.633, "c": 17.537}, "sites": [["Cs", "4a", 0.001, 0.0102, 0.0309], ["Er", "4a", 0.2078, 0.5186, 0.7281], ["Si", "4a", 0.2098, 0.0205, 0.3324], ["S", "4a", 0.0571, 0.5155, 0.0955], ["S", "4a", 0.0641, 0.7465, 0.8528], ["S", "4a", 0.1021, 0.2459, 0.8437], ["S", "4a", 0.1055, 0.0769, 0.2196]], "relaxed_in": "r²SCAN+rVV10", "starting_structure": "a measured one from the Crystallography Open Database"}, "values": {"sites": {"Cs": {"Vzz_1e21_V_per_m2": 7.09, "asymmetry": 0.3, "isotope": "133Cs", "quadrupole_coupling_size_MHz": 0.588, "highest_NQR_line_MHz": 0.125}, "Er": {"Vzz_1e21_V_per_m2": null}, "Si": {"Vzz_1e21_V_per_m2": -1.11, "asymmetry": 0.66}, "S1": {"Vzz_1e21_V_per_m2": 10.0, "asymmetry": 0.45, "Vzz_axis": "towards a neighbouring Si", "isotope": "33S", "quadrupole_coupling_size_MHz": 16.8, "highest_NQR_line_MHz": 8.69}, "S2": {"Vzz_1e21_V_per_m2": 8.34, "asymmetry": 0.25, "Vzz_axis": "towards a neighbouring Si", "isotope": "33S", "quadrupole_coupling_size_MHz": 14.0, "highest_NQR_line_MHz": 7.06}, "S3": {"Vzz_1e21_V_per_m2": 9.03, "asymmetry": 0.09, "Vzz_axis": "towards a neighbouring Si", "isotope": "33S", "quadrupole_coupling_size_MHz": 15.2, "highest_NQR_line_MHz": 7.59}, "S4": {"Vzz_1e21_V_per_m2": 8.47, "asymmetry": 0.4, "Vzz_axis": "towards a neighbouring Si", "isotope": "33S", "quadrupole_coupling_size_MHz": 14.2, "highest_NQR_line_MHz": 7.29}}}, "ground_state": {"method": "r²SCAN+rVV10", "program": "our DFT code", "energy_above_hull_meV_per_atom": 0, "magnetic_order_without_4f_moments": "none"}, "notes_on_the_results": {"notes": ["In 10²¹ V/m², Vzz comes out as −8.05 (asymmetry 1.00) at Er. That isn't given as a value, since the 4f electrons are frozen as a round shell, which leaves out their own gradient.", "By Löwdin's projections, S1's p orbital along the axis of Vzz holds 1.36 electrons, and the two across it 1.67 each on average; S3's p orbital along the axis of Vzz holds 1.38 electrons, and the two across it 1.65 each on average; S4's p orbital along the axis of Vzz holds 1.38 electrons, and the two across it 1.66 each on average. These counts move charge from anions to cations, so they compare only between sites with like neighbours, and to about 0.03 electron. In our tests such counts followed large changes of a gradient, but not always those of about 10%.", "Where the asymmetry is near 1, Vzz's sign and axis say little."]}, "run_times": {"this_property": ["Our DFT code, r²SCAN+rVV10 single point with electric field gradients (28 atoms, 60 k-points): 28 s on 16 vCPUs (AMD EPYC).", "Our DFT code, r²SCAN+rVV10 single point (28 atoms, 60 k-points): 35 s on 16 vCPUs (AMD EPYC).", "Together these used 17 vCPU-minutes."]}}